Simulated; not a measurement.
{"formula": "CrPa4O10", "space_group": "P-1", "property": "orbital make-up of the electronic states", "method": {"name": "r²SCAN, with Löwdin's projections of the states", "program": "our DFT code", "known_error": "In our tests on 61 crystals, our DFT code and VASP agreed within 0.05 eV on a centre and 1 point on a share nine times in ten, but another choice of orbitals often changes a share by 10 to 60% of itself, and typically moves a centre by 0.1 eV, or by 0.3 for an early metal's d and 0.7 for a metal's p."}, "notes": ["Our DFT code projects the states on free atoms' orbitals, made orthogonal by Löwdin's method, and our own script averages over energy, so counts and shares are approximate.", "A shell's centre is the mean energy of the middle 80% of its filled states, over all its element's atoms, and its marks are the means around their 10% and 90% points. Its count includes its share of the bonds, so a formally empty shell has one too.", "What a shell has below the lowest energy that is counted, as in the 2s bands of N, O and F, is left out, so its count can be short.", "Energies are from the Fermi level, and states are counted down to −12 eV. A shell may have gaps between its marks, so its centre is a mean and needn't be a level. Weight in a distant band can pull a mark far out, and the centre too.", "In reality the 5f states of Pa are much changed by spin–orbit coupling and by correlation, which are left out, so their figures are only a rough guide.", "Densities of states are of both spins, and are converged to about 5%, except beside narrow peaks and in dips. Those at the Fermi level are averaged over about 0.1 eV, so beside a steep edge they take in its tail.", "The rest of the states lies in shells that aren't named, such as most elements' outer s, or in no orbital, as between the atoms. Most metals' empty p shells aren't projected on, so their neighbours' counts and shares take in part of that weight.", "The d shell of Pa is wide enough to take in part of the neighbours' states, so its weight in the filled states and at the Fermi level can be too high.", "The remaining notes are on the crystal's structure and ground state.", "Few compounds of Pa have been made, so a missing competing phase is likelier than usual.", "A partly filled 5f shell has several states in r²SCAN, and a calculation can end in one that is up to 0.1 eV per atom above the lowest, with another gap and another ranking of the magnetic orders. An order of the 5f electrons can distort a crystal far more here than it really does: in our tests it strained a cubic one by 3.5%.", "Without a U, r²SCAN can turn an insulating oxide or halide with moments into a metal.", "r²SCAN can give a metal moments that are too large, or that the real one lacks, and can choose the wrong order."], "caution": "The crystal's structure or ground state is in some doubt; see the notes after the results.", "values": {"filled_shells": {"Cr 3d": {"electrons_per_atom": 4.4, "centre_eV": -2.28, "lower_mark_eV": -6.0, "upper_mark_eV": -1.0}, "Pa 6d": {"electrons_per_atom": 1.4, "centre_eV": -6.84, "lower_mark_eV": -7.9, "upper_mark_eV": -5.0}, "Pa 5f": {"electrons_per_atom": 1.6, "centre_eV": -3.94, "lower_mark_eV": -6.7, "upper_mark_eV": -0.1}, "O 2p": {"electrons_per_atom": 4.6, "centre_eV": -5.75, "lower_mark_eV": -7.5, "upper_mark_eV": -4.3}}, "states_at_the_fermi_level_per_eV_per_atom": 0.34, "mean_states_per_eV_per_atom_in_ranges_from_the_fermi_level": {"−1.5 to 0 eV": 0.15, "−0.3 to 0 eV": 0.4, "0 to 0.3 eV": 0.69, "0 to 1.5 eV": 1.89}, "shares_at_the_fermi_level_percent": {"Pa 5f": 91, "Pa 6d": 4, "O 2p": 3, "Cr 3d": 1, "the rest": 1}, "states_at_the_fermi_level_per_eV_per_atom_of_its_element": {"Cr 3d": 0.036, "Pa 6d": 0.048, "Pa 5f": 1.16, "O 2p": 0.016}}, "structure": {"cell": {"a": 5.394, "b": 6.486, "c": 6.56, "alpha": 81.84, "beta": 66.62, "gamma": 68.4}, "sites": [["Cr", "1a", 0, 0, 0], ["Pa", "2i", 0.1954, 0.3967, 0.1923], ["Pa", "2i", 0.3971, 0.8056, 0.4], ["O", "2i", 0.0328, 0.084, 0.2933], ["O", "2i", 0.1288, 0.2897, 0.8998], ["O", "2i", 0.2427, 0.5069, 0.5093], ["O", "2i", 0.3884, 0.6785, 0.109], ["O", "2i", 0.4981, 0.1167, 0.3185]], "relaxed_in": "r²SCAN", "starting_structure": "a calculated one from the Alexandria database"}, "ground_state": {"method": "r²SCAN", "program": "our DFT code", "energy_above_hull_meV_per_atom": 34, "magnetic_order": "ferromagnetic", "kind_of_order_is_decided_in_this_method": false}, "notes_on_the_results": {"notes": ["Within 1.5 eV of the Fermi level the density of states, per eV and atom and averaged over about 0.1 eV, is highest (2.49) at +1.05 eV. Unaveraged, it is under 0.002, as in a gap or a very light band, from about −0.87 to −0.37 eV.", "The remaining notes are on the crystal's structure and ground state.", "The crystal's relaxation began in space group I4/m with 15 atoms in the primitive cell, and didn't keep that symmetry.", "The ground state's moments on protactinium are the spins alone, without the orbital moments that spin–orbit coupling brings. The real moments on protactinium, and their order, may be quite different, or they may vanish.", "The ground state's Fermi level lies about 0.4 eV above a gap of about 0.5 eV, with 2 electrons between them for every 15 atoms. r²SCAN puts the filled 5f levels of protactinium too high and the empty ones too low, which can close a gap, and then makes its magnetic order unreliable.", "Spin–orbit coupling takes the ground state's density of states at the Fermi level from 0.34 to 0.64 per eV per atom. So large a change may come from a sharp peak, and is then unreliable."]}, "run_times": {"this_property": ["Our DFT code, r²SCAN single point with density of states (30 atoms, 144 k-points, 968-point k-mesh for the density of states, spin-polarised): 21 min on 16 vCPUs (Intel Xeon)."]}}